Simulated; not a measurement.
{"formula": "BaPdSi3", "space_group": "I4mm", "property": "plasma frequency and Fermi velocity", "method": {"name": "r²SCAN", "program": "The DFT code and BoltzTraP2 26.3.1", "known_error": "In our tests on 28 metals, its plasma frequencies missed the measured ones by 13% in the median and were mostly too high, most of all in the magnets Fe and FeSn, at 1.7 and 2.6 times the measured."}, "notes": ["BoltzTraP2 interpolated the bands from 444 irreducible k-points. The sums over the Fermi surface are at 300 K, without spin–orbit coupling. The plasma frequency is Drude's, unscreened. All electrons are taken to have one mean free path λ, which isn't calculated. Correlations that make electrons heavier are left out."], "structure": {"cell": {"a": 4.408, "c": 10.272}, "sites": [["Ba", "2a", 0, 0, 0], ["Pd", "2a", 0, 0, 0.3532], ["Si", "2a", 0, 0, 0.6144], ["Si", "4b", 0, 0.5, 0.2455]], "relaxed_in": "r²SCAN", "starting_structure": "a calculated one from the Materials Project"}, "values": {"plasma_frequency_eV": 4.97, "rms_fermi_velocity_1e5_m_per_s": 7.38, "resistivity_times_mean_free_path_1e-16_ohm_m2": 15.7, "lowest_plasma_frequency_eV": 3.63, "highest_plasma_frequency_eV": 5.53, "resistivity_times_mean_free_path_along_best_axis_1e-16_ohm_m2": 13.3, "resistivity_times_mean_free_path_along_worst_axis_1e-16_ohm_m2": 24.5}, "ground_state": {"method": "r²SCAN", "program": "dft", "energy_above_hull_meV_per_atom": 28, "magnetic_order": "none"}, "notes_on_the_results": {"notes": ["The plasma frequency is 5.53 eV in the ab plane and 3.63 along c, with a root mean square of 4.97.", "The resistivity times λ is 13.3 × 10⁻¹⁶ Ω m² in the ab plane and 24.5 along c, with a harmonic mean of 15.7."]}, "run_times": {"this_property": ["r²SCAN single point with band energies, 4 runs (5 atoms, 512 k-points): from 9 s (bands at 89 k-points) to 26 s (bands at 320 k-points) on 4 vCPUs (AMD EPYC), summing to 66 s.", "r²SCAN single point with band energies (5 atoms, 512 k-points, bands at 444 k-points): 14 s on 16 vCPUs (AMD EPYC).", "BoltzTraP2, band interpolation and Boltzmann transport, 3 runs (5 atoms, 3 bands): from 7 s (180 irreducible k-points) to 9 s (444 irreducible k-points) on 4 vCPUs (Intel Xeon), summing to 24 s.", "Together these used 9.7 vCPU-minutes."]}}